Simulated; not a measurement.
{"material": "amorphous Ge₇₀Zr₃₀ oxide", "nominal_atomic_percent": {"Ge": 23.33, "O": 66.67, "Zr": 10.0}, "how_its_cells_were_made": "The learned potential PET-MAD-S 1.6 cooled 6 melts of about 100 atoms (starting temperature 3500 to 3700 K) at 78 to 81 K/ps, with its pressure corrected to DFT's, to 45% of their starting temperature, and then to 300 K in a few ps. VASP, in r²SCAN+rVV10 without spin, then relaxed each glass's atoms and volume at 0 K. Springs kept the hot anions from pairing. So fast a quench leaves more disorder than a real glass has, and the composition may really crystallise or unmix.", "cell": "Number 1 of 6. One cell's values scatter about the glass's.", "atoms_in_the_cell": {"Ge": 23, "O": 66, "Zr": 10}, "structure": {"method": "A learned potential's quench, last relaxed in r²SCAN+rVV10 by our DFT code.", "cubic_cell_side_angstrom": 11.103, "positions_angstrom": {"Ge": [[4.9, 3.48, 2.41], [2.23, 1.78, 3.16], [7.18, 4.81, 8.36], [0.73, 2.28, 5.61], [2.81, 2.95, 10.08], [0.54, 8.39, 2.39], [7.53, 1.75, 2.39], [4.05, 5.15, 8.17], [0.26, 2.01, 8.61], [7.12, 4.13, 0.52], [7.84, 10.28, 5.91], [5.58, 7.84, 0.16], [9.69, 8.39, 6.48], [1.55, 6.07, 6.94], [1.12, 9.95, 10.81], [8.23, 7.62, 9.39], [4.98, 0.73, 9.59], [0.08, 7.38, 9.43], [5.18, 11.03, 6.81], [0.92, 10.58, 7.12], [3.74, 10.34, 4.19], [1.36, 8.45, 4.96], [9.84, 3.45, 3.25]], "O": [[1.12, 0.59, 10.82], [6.92, 0.27, 6.86], [8.71, 4.63, 3.98], [3.39, 2.71, 2.24], [1.58, 7.27, 8.28], [0.9, 0.51, 5.67], [4.65, 1.17, 7.91], [7.64, 5.34, 1.7], [8.47, 9.04, 1.34], [0.89, 6.22, 10.5], [5.6, 4.42, 7.74], [2.73, 4.77, 7.07], [1.89, 6.8, 5.36], [6.0, 9.45, 0.68], [7.32, 5.9, 5.73], [10.81, 6.91, 1.87], [6.62, 0.92, 10.13], [5.06, 9.25, 6.95], [4.6, 0.37, 5.21], [1.99, 2.34, 8.67], [7.91, 9.31, 9.43], [7.03, 0.21, 1.85], [7.41, 10.38, 4.25], [4.77, 9.22, 3.34], [2.53, 5.66, 2.12], [8.48, 4.2, 7.43], [2.81, 0.14, 3.04], [10.5, 4.01, 1.73], [2.21, 2.6, 4.73], [9.79, 7.02, 5.43], [7.19, 7.13, 10.92], [7.7, 8.55, 6.4], [11.06, 8.89, 3.97], [2.16, 8.11, 3.08], [0.0, 5.37, 7.06], [6.25, 2.63, 3.21], [0.45, 8.9, 6.52], [7.17, 6.63, 8.31], [7.55, 4.43, 10.0], [11.01, 0.31, 8.29], [4.56, 7.36, 10.02], [4.95, 4.94, 3.39], [4.28, 6.84, 7.63], [1.63, 3.37, 0.21], [9.54, 10.17, 6.23], [2.39, 10.17, 7.92], [0.46, 9.71, 1.33], [7.6, 7.49, 3.13], [9.44, 0.45, 0.39], [5.26, 7.0, 4.69], [9.56, 6.94, 10.41], [10.77, 3.51, 4.75], [2.71, 9.48, 5.31], [3.97, 1.75, 10.6], [9.73, 7.62, 8.13], [11.02, 2.76, 7.05], [0.64, 1.82, 2.51], [5.41, 3.88, 0.78], [3.6, 4.51, 9.72], [2.53, 9.01, 10.58], [11.08, 9.1, 9.77], [10.46, 2.66, 9.91], [8.03, 2.71, 0.99], [9.03, 1.88, 3.3], [4.74, 10.12, 9.48], [5.15, 7.12, 1.72]], "Zr": [[6.74, 9.37, 2.69], [6.87, 5.75, 3.8], [10.86, 1.76, 0.58], [3.51, 8.72, 8.82], [7.78, 10.63, 10.97], [3.82, 6.86, 3.11], [1.03, 5.15, 1.0], [8.76, 7.13, 1.33], [5.97, 7.38, 6.51], [9.46, 5.1, 5.96]]}}, "density": {"method": "The volume that VASP's r²SCAN+rVV10 gave after the learned potential's quench.", "known_error": "It was 4% from the measured density (root mean square) in 45 oxide glasses and dense films.", "g_per_cm3": 4.41}, "thermal_conductivity": {"method": "Calculated by the harmonic theory of Allen and Feldman, in r²SCAN+rVV10 without spin, by our plane-wave PAW DFT code. That relaxed the cell's atoms again at its volume, to 0.003 eV/Å, and found its force constants by perturbation theory, at 500 eV and Γ. They were interpolated to 4×4×4 wavevectors, with the long-ranged forces of the Born charges. A mode's diffusivity sums its couplings to the others by the heat flux, and we gave that sum's delta function a Gaussian's standard deviation of 1.1 meV, which is four spacings of the lower half of the modes. The modes have Bose–Einstein statistics, and the structure is frozen at every temperature. Anharmonicity, the long free paths of sound waves, any electrons' heat and a film's interfaces are left out.", "known_error": "It usually reads low, and it failed its check on films. For about 55 bulk oxide glasses at room temperature, it gave a median 0.8 of the measured value, and 0.65 to 1.1 for eight in ten. About a quarter of those were measured as diffusivities, which we multiplied by our own heat capacities. For 19 oxide and nitride films the median was 0.8 too, but that range was 0.5 to 1.6, and it predicted the changes between one laboratory's films no better than assuming none. In–Zn and In–Ga–Zn oxides read 0.45 to 0.75, and no oxide of Hf or Zr could be checked. Other temperatures are nearly unchecked, and the cold values can be much lower still, as Si₃N₄'s was at 100 K.", "at_300_k_w_per_m_k": 0.676, "along_x_y_and_z_at_300_k_w_per_m_k": [0.738, 0.577, 0.713], "by_temperature_w_per_m_k": {"100 K": 0.374, "150 K": 0.496, "200 K": 0.577, "250 K": 0.634, "300 K": 0.676, "400 K": 0.731, "500 K": 0.764, "600 K": 0.784}}, "dielectric_response": {"method": "Perturbation theory in r²SCAN+rVV10 by our DFT code, on a shifted 2×2×2 mesh, with the ions' part from the harmonic modes at Γ. One soft mode can dominate that part in a cell.", "known_error": "These weren't themselves checked against measurements. In 356 oxide cells both constants were a median 2% above those of a method in VASP, whose static constant erred by about 25% against measured oxides. That one was 1.6 to 1.8 times too high for five of nine films with much La or Zr, and only 0.4 to 0.6 of the four highest measured constants, those of Nb₂O₅, SrTa₂O₆, LaLuO₃ and a bismuth borate.", "electronic_dielectric_constant": 3.34, "static_dielectric_constant": 10.3, "mean_born_charges_e": {"Ge": 3.5, "O": -1.95, "Zr": 4.85}}, "run_times": ["r²SCAN+rVV10 relaxation, perturbation theory with a field and Allen–Feldman sums in our DFT code (99 atoms): 605 s on 16 vCPUs (AMD EPYC)."]}